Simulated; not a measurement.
{"formula": "CaY2Ga6", "space_group": "P6/mmm", "property": "orbital make-up of the electronic states", "method": {"name": "r²SCAN, with Löwdin's projections of the states", "program": "our DFT code", "known_error": "In our tests on 61 crystals, our DFT code and VASP agreed within 0.05 eV on a centre and 1 point on a share nine times in ten, but another choice of orbitals often changes a share by 10 to 60% of itself, and typically moves a centre by 0.1 eV, or by 0.3 for an early metal's d and 0.7 for a metal's p."}, "notes": ["Our DFT code projects the states on free atoms' orbitals, made orthogonal by Löwdin's method, and our own script averages over energy, so counts and shares are approximate.", "A shell's centre is the mean energy of the middle 80% of its filled states, over all its element's atoms, and its marks are the means around their 10% and 90% points. Its count includes its share of the bonds, so a formally empty shell has one too.", "Energies are from the Fermi level, and states are counted down to −17 eV. A shell may have gaps between its marks, so its centre is a mean and needn't be a level. Weight in a distant band can pull a mark far out, and the centre too.", "Densities of states are of both spins, and are converged to about 5%, except beside narrow peaks and in dips. Those at the Fermi level are averaged over about 0.1 eV, so beside a steep edge they take in its tail.", "The rest of the states lies in shells that aren't named, such as most elements' outer s, or in no orbital, as between the atoms. Most metals' empty p shells aren't projected on, so their neighbours' counts and shares take in part of that weight.", "The empty d shell of Ca is projected on for the shares, and not for the counts.", "The d shells of Ca and Y are wide enough to take in part of the neighbours' states, so their weight in the filled states and at the Fermi level can be too high."], "structure": {"cell": {"a": 7.262, "c": 4.217}, "sites": [["Ca", "1a", 0, 0, 0], ["Y", "2c", "1/3", "2/3", 0], ["Ga", "6k", 0.3348, 0, 0.5]], "relaxed_in": "r²SCAN", "starting_structure": "a calculated one from the Alexandria database"}, "values": {"filled_shells": {"Y 4d": {"electrons_per_atom": 1.9, "centre_eV": -1.99, "lower_mark_eV": -6.9, "upper_mark_eV": -0.3}, "Ga 4s": {"electrons_per_atom": 1.0, "centre_eV": -7.09, "lower_mark_eV": -9.4, "upper_mark_eV": -3.3}, "Ga 4p": {"electrons_per_atom": 2.5, "centre_eV": -2.7, "lower_mark_eV": -7.2, "upper_mark_eV": -0.6}}, "states_at_the_fermi_level_per_eV_per_atom": 0.37, "mean_states_per_eV_per_atom_in_ranges_from_the_fermi_level": {"−1.5 to 0 eV": 0.54, "−0.3 to 0 eV": 0.4, "0 to 0.3 eV": 0.3, "0 to 1.5 eV": 0.28}, "shares_at_the_fermi_level_percent": {"Y 4d": 43, "Ga 4p": 40, "Ca 3d": 11, "Ga 4s": 3, "the rest": 2}, "states_at_the_fermi_level_per_eV_per_atom_of_its_element": {"Ca 3d": 0.37, "Y 4d": 0.72, "Ga 4s": 0.019, "Ga 4p": 0.22}}, "ground_state": {"method": "r²SCAN", "program": "our DFT code", "energy_above_hull_meV_per_atom": 16, "magnetic_order": "none"}, "notes_on_the_results": {"notes": ["Within 1.5 eV of the Fermi level the density of states, per eV and atom and averaged over about 0.1 eV, is highest (0.64) at −0.80 eV. Within 1.5 eV of the Fermi level it is lowest (0.19) at the upper end of that range."]}, "run_times": {"this_property": ["Our DFT code, r²SCAN single point with density of states, 2 runs (9 atoms, 324 k-points, 1,936-point k-mesh for the density of states): 12 to 13 s each on 16 vCPUs (AMD EPYC).", "Of these, the runs added for the analysis of the shells (methods run: r²SCAN) used 3.5 vCPU-minutes.", "Of these, the runs added for the analysis of the Fermi level (methods run: r²SCAN) used 3.2 vCPU-minutes.", "A calculation may also rest on runs that weren't added for it."]}}